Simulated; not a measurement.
{"formula": "CsLiSnS2", "space_group": "C2/m", "property": "electric field gradients and quadrupole couplings", "method": {"name": "r²SCAN+rVV10", "program": "dft", "known_error": "In our tests on 74 crystals, 83 quadrupole couplings of various elements lay typically 10% from the measured ones, and within 25% four times in five, though small ones can be far off."}, "notes": ["The gradients are for atoms at rest. Vzz is the tensor's principal value of largest size. A coupling is the size of eQVzz/h, for the isotope's tabulated quadrupole moment Q (Stone, IAEA, INDC(NDS)-0833, 2021). A site's number counts its element's sites in the structure's order.", "Spin–orbit coupling is left out, which can move the gradients at and beside Sn. In our tests it moved some heavy elements' by next to nothing, and Bi's in Bi₂Se₃ by over half.", "The remaining notes are on the crystal's structure and ground state.", "The gap in r²SCAN+rVV10 is typically 20 to 30% too narrow, by our tests."], "caution": "The crystal's structure or ground state is in some doubt; see the notes after the results.", "structure": {"cell": {"a": 14.995, "b": 3.979, "c": 10.09, "beta": 112.19}, "sites": [["Cs", "4i", 0.1145, 0, 0.2223], ["Li", "4i", 0.2032, 0, 0.9045], ["Sn", "4i", 0.4324, 0, 0.3327], ["S", "4i", 0.1719, 0, 0.6438], ["S", "4i", 0.3736, 0, 1.0593]], "relaxed_in": "r²SCAN+rVV10", "starting_structure": "a calculated one from the Alexandria database"}, "values": {"sites": {"Cs": {"Vzz_1e21_V_per_m2": 6.06, "asymmetry": 0.46, "isotope": "133Cs", "quadrupole_coupling_size_MHz": 0.503, "highest_NQR_line_MHz": 0.105}, "Li": {"Vzz_1e21_V_per_m2": 0.046, "asymmetry": 0.55, "Vzz_axis": "towards a neighbouring S", "isotope": "7Li", "quadrupole_coupling_size_MHz": 0.045, "highest_NQR_line_MHz": 0.023}, "Sn": {"Vzz_1e21_V_per_m2": -15.4, "asymmetry": 0.25}, "S1": {"Vzz_1e21_V_per_m2": -9.77, "asymmetry": 0.7, "isotope": "33S", "quadrupole_coupling_size_MHz": 16.4, "highest_NQR_line_MHz": 8.85}, "S2": {"Vzz_1e21_V_per_m2": 7.92, "asymmetry": 0.15, "isotope": "33S", "quadrupole_coupling_size_MHz": 13.3, "highest_NQR_line_MHz": 6.67}}}, "ground_state": {"method": "r²SCAN+rVV10", "program": "dft", "energy_above_hull_meV_per_atom": 17, "magnetic_order": "none"}, "notes_on_the_results": {"notes": ["The remaining notes are on the crystal's structure and ground state.", "The crystal's relaxation moved far from the starting structure.", "The crystal's strongest bonds, judged by their lengths, formed layers before its relaxation, and now form a three-dimensional network."]}, "run_times": {"this_property": ["r²SCAN+rVV10 single point with electric field gradients (10 atoms, 144 k-points): 11 s on 16 vCPUs (Intel Xeon)."]}}